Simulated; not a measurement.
{"formula": "HgUI6", "space_group": "P-1", "property": "magnetic ground state among collinear orders", "method": {"name": "r²SCAN+rVV10", "program": "dft", "known_error": "On compounds of Ce, Yb and the actinides in our tests, it told rightly whether a magnet has a net moment or is an antiferromagnet in 29 of 41, and gave moments to 30 of 43 that have no magnetic order. Its competing phases and elements may have used any of our builds. Put on one zero, their energies agreed within 0.13 meV per atom in nine of ten, but about one magnetic run in fifty ended in another state."}, "notes": ["The moments are spins alone, and a site's is that within a sphere whose radius is about 0.4 of its atom's shortest bond.", "A label such as I1 counts that element's sites, in the structure's order.", "The values with spin–orbit coupling rest on a further run, with no atom moved and the spins started along c. All the others leave it out. A small change in an actinide's spin doesn't show that the coupling matters little.", "A partly filled 5f shell has several states in r²SCAN, and a calculation can end in one that is up to 0.1 eV per atom above the lowest, with another gap and another ranking of the magnetic orders. An order of the 5f electrons can distort a crystal far more here than it really does: in our tests it strained a cubic one by 3.5%.", "The moments on uranium are the spins alone, without the orbital moment, which opposes the spin and is usually as large or larger. The real moments on uranium, and their order, may be quite different, or they may vanish.", "r²SCAN puts the filled 5f levels of uranium too high and the empty ones too low, so the real gap may be much wider than r²SCAN's, as it was by 1.5 to 2 eV in our tests of three dioxides.", "With spin–orbit coupling a gap in r²SCAN+rVV10 is usually too narrow, so it needn't be nearer the real one than the gap without."], "caution": "Some of these results are doubtful; see the notes after them.", "values": {"magnetic_order": "ferromagnetic", "kind_of_order_is_decided_in_this_method": false, "net_moment_μB_per_formula_unit": 2.0, "magnetisation_T": 0.069, "site_moments_μB": {"U": 2.06, "I1": -0.05, "I3": -0.04}, "with_spin_orbit": {"sizes_of_spin_moments_μB": {"U": 1.95}, "net_spin_moment_μB_per_formula_unit": 1.93}, "without_it_on_the_same_k_points": {"sizes_of_spin_moments_μB": {"U": 2.06}, "net_spin_moment_μB_per_formula_unit": 2.0}, "list_of_orders_from_another_structure_or_filling": [{"order": "spins opposed in half of the U–U pairs at 7.35 Å and none at 7.46 Å", "energy_meV_per_magnetic_atom": -42}, {"order": "spins opposed in half of the U–U pairs at 7.35 Å and all at 7.46 Å", "energy_meV_per_magnetic_atom": -41}, {"order": "spins opposed in all of the U–U pairs at 7.35 Å and none at 7.46 Å", "energy_meV_per_magnetic_atom": -0.1}, {"order": "parallel spins", "energy_meV_per_magnetic_atom": 0}]}, "structure": {"cell": {"a": 7.278, "b": 7.496, "c": 7.674, "alpha": 67.34, "beta": 73.37, "gamma": 61.31}, "sites": [["Hg", "1a", 0, 0, 0], ["U", "1g", 0, 0.5, 0.5], ["I", "2i", 0.0275, 0.257, 0.2627], ["I", "2i", 0.32, 0.0794, 0.7552], ["I", "2i", 0.3677, 0.5752, 0.2545]], "relaxed_in": "r²SCAN+rVV10", "starting_structure": "a calculated one from the Alexandria database"}, "ground_state": {"method": "r²SCAN+rVV10", "program": "dft", "energy_above_hull_meV_per_atom": 28}, "notes_on_the_results": {"notes": ["By their coarse meshes of k-points, the list's energies can be several meV off.", "The crystal's relaxation began in space group C2/m with 8 atoms in the primitive cell, and didn't keep that symmetry.", "The magnetic order is undecided, since an order that lay near or below parallel spins in rougher runs has no final run on this structure. The values are for the lowest that has one.", "This is the lowest state found from 12 collinear starts. The list's distances and energies, per U, are from rougher runs with fewer k-points, on the structure to which parallel spins first relaxed. With the two compared states relaxed and with the full k-points, the best other state lies 0.5 meV per U higher. The list leaves out further states, from +0.2 up.", "Parallel spins gain 162 meV per U by a distortion that changes the crystal's symmetry, to which an opposed order led. Much of that gain may come from another filling of the f orbitals, and not from the atoms' moves.", "Another order, which lay 41 meV per U below parallel spins in the rougher runs, has no final run on this state's structure. So their lead may be smaller.", "The list is from before parallel spins gained 162 meV per U, so its differences hold much of that gain, and aren't couplings of the spins."]}}